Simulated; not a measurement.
{"formula": "PbTi3O7", "space_group": "P2_1/m", "property": "shifts of the vibrations at Γ with pressure", "method": {"name": "harmonic modes at Γ, from force constants by perturbation theory in r²SCAN, in cells with 2% less and more volume, with the shape and atoms relaxed", "program": "The DFT code, with our own scripts for the modes and their slopes", "known_error": "In our tests on 14 insulators without moments, half of 62 measured slopes, all under 10 cm⁻¹ per GPa, were met within 0.4, and nine in ten within 1.1."}, "notes": ["A Grüneisen parameter is −d ln ν/d ln V, and a slope is that times the frequency over the bulk modulus, both at zero pressure and 0 K.", "In our tests, two codes' Grüneisen parameters differed by up to 0.15 for lines above 170 cm⁻¹, and mostly by up to 0.4 for those from 90 to 150, and none under 90 was compared. For a line near 90 cm⁻¹ that pressure softens fast, they were −5.9 and −4.4.", "Polar modes are taken at their transverse frequencies.", "The cell's angles change too, so the axes' changes needn't add up to the volume's.", "The vibrations are calculated without spin–orbit coupling, which can shift them with such heavy atoms.", "The remaining notes are on the crystal's structure and ground state.", "The gap in r²SCAN is typically 20 to 30% too narrow, by our tests."], "structure": {"cell": {"a": 6.608, "b": 3.805, "c": 10.756, "beta": 98.2}, "sites": [["Pb", "2e", 0.0043, 0.25, 0.1503], ["Ti", "2e", 0.2537, 0.25, 0.6553], ["Ti", "2e", 0.5516, 0.25, 0.8986], ["Ti", "2e", 0.6942, 0.25, 0.5653], ["O", "2e", 0.2505, 0.25, 0.8237], ["O", "2e", 0.3556, 0.25, 0.4788], ["O", "2e", 0.4739, 0.25, 0.0732], ["O", "2e", 0.566, 0.25, 0.7143], ["O", "2e", 0.7444, 0.25, 0.383], ["O", "2e", 0.8324, 0.25, 0.9443], ["O", "2e", 0.9552, 0.25, 0.6291]], "relaxed_in": "r²SCAN", "starting_structure": "a calculated one from the Materials Project"}, "values": {"highest_mode_slope_cm-1_per_GPa": 5.7, "highest_mode_gruneisen_parameter": 1.02, "least_gruneisen_parameter_of_modes_from_50_cm-1": -0.36, "modes": [{"frequency_cm-1": 53, "symmetry": "Bg", "allowed_in": "Raman", "gruneisen_parameter": 4.6, "slope_cm-1_per_GPa": 1.7, "kinetic_energy_and_motion": "Pb 99%"}, {"frequency_cm-1": 56, "symmetry": "Au", "allowed_in": "infrared", "gruneisen_parameter": 5.7, "slope_cm-1_per_GPa": 2.2, "kinetic_energy_and_motion": "Pb 53%, Ti 24%, O 22%"}, {"frequency_cm-1": 57, "symmetry": "Ag", "allowed_in": "Raman", "gruneisen_parameter": 2.5, "slope_cm-1_per_GPa": 1.0, "kinetic_energy_and_motion": "Pb 96%"}, {"frequency_cm-1": 73, "symmetry": "Bu", "allowed_in": "infrared", "gruneisen_parameter": 2.9, "slope_cm-1_per_GPa": 1.4, "kinetic_energy_and_motion": "Pb 49%, Ti 33%, O 18%"}, {"frequency_cm-1": 79, "symmetry": "Bu", "allowed_in": "infrared", "gruneisen_parameter": 3.0, "slope_cm-1_per_GPa": 1.6, "kinetic_energy_and_motion": "Pb 50%, O 26%, Ti 24%"}, {"frequency_cm-1": 95, "symmetry": "Ag", "allowed_in": "Raman", "gruneisen_parameter": 1.6, "slope_cm-1_per_GPa": 1.1, "kinetic_energy_and_motion": "Pb 86%"}, {"frequency_cm-1": 107, "symmetry": "Au", "allowed_in": "infrared", "gruneisen_parameter": 0.7, "slope_cm-1_per_GPa": 0.5, "kinetic_energy_and_motion": "Ti 79%, O 20%"}, {"frequency_cm-1": 126, "symmetry": "Ag", "allowed_in": "Raman", "gruneisen_parameter": 3.0, "slope_cm-1_per_GPa": 2.6, "kinetic_energy_and_motion": "Ti 70%, O 20%"}, {"frequency_cm-1": 130, "symmetry": "Bg", "allowed_in": "Raman", "gruneisen_parameter": 2.3, "slope_cm-1_per_GPa": 2.1, "kinetic_energy_and_motion": "Ti 87%"}, {"frequency_cm-1": 145, "symmetry": "Bu", "allowed_in": "infrared", "gruneisen_parameter": 2.6, "slope_cm-1_per_GPa": 2.5, "kinetic_energy_and_motion": "Ti 49%, O 45%"}, {"frequency_cm-1": 157, "symmetry": "Bg", "allowed_in": "Raman", "gruneisen_parameter": 4.8, "slope_cm-1_per_GPa": 5.2, "kinetic_energy_and_motion": "Ti 94%"}, {"frequency_cm-1": 158, "symmetry": "Au", "allowed_in": "infrared", "gruneisen_parameter": 3.6, "slope_cm-1_per_GPa": 3.9, "kinetic_energy_and_motion": "Ti 66%, O 34%"}, {"frequency_cm-1": 177, "symmetry": "Ag", "allowed_in": "Raman", "gruneisen_parameter": 1.67, "slope_cm-1_per_GPa": 2.0, "kinetic_energy_and_motion": "O 80%, Ti 20%"}, {"frequency_cm-1": 188, "symmetry": "Bg", "allowed_in": "Raman", "gruneisen_parameter": 1.91, "slope_cm-1_per_GPa": 2.4, "kinetic_energy_and_motion": "Ti 77%, O 23%"}, {"frequency_cm-1": 194, "symmetry": "Au", "allowed_in": "infrared", "gruneisen_parameter": 2.37, "slope_cm-1_per_GPa": 3.1, "kinetic_energy_and_motion": "O 57%, Ti 43%"}, {"frequency_cm-1": 198, "symmetry": "Ag", "allowed_in": "Raman", "gruneisen_parameter": 0.97, "slope_cm-1_per_GPa": 1.3, "kinetic_energy_and_motion": "Ti 70%, O 28%"}, {"frequency_cm-1": 202, "symmetry": "Bu", "allowed_in": "infrared", "gruneisen_parameter": 2.66, "slope_cm-1_per_GPa": 3.7, "kinetic_energy_and_motion": "O 50%, Ti 50%"}, {"frequency_cm-1": 215, "symmetry": "Ag", "allowed_in": "Raman", "gruneisen_parameter": 1.42, "slope_cm-1_per_GPa": 2.1, "kinetic_energy_and_motion": "O 69%, Ti 31%"}, {"frequency_cm-1": 227, "symmetry": "Bg", "allowed_in": "Raman", "gruneisen_parameter": 1.47, "slope_cm-1_per_GPa": 2.3, "kinetic_energy_and_motion": "O 91%"}, {"frequency_cm-1": 229, "symmetry": "Bu", "allowed_in": "infrared", "gruneisen_parameter": 2.94, "slope_cm-1_per_GPa": 4.6, "kinetic_energy_and_motion": "O 55%, Ti 45%; stretches Ti–O"}, {"frequency_cm-1": 249, "symmetry": "Ag", "allowed_in": "Raman", "gruneisen_parameter": 1.18, "slope_cm-1_per_GPa": 2.0, "kinetic_energy_and_motion": "Ti 65%, O 34%"}, {"frequency_cm-1": 250, "symmetry": "Bg", "allowed_in": "Raman", "gruneisen_parameter": -0.13, "slope_cm-1_per_GPa": -0.2, "kinetic_energy_and_motion": "O 79%, Ti 21%"}, {"frequency_cm-1": 257, "symmetry": "Au", "allowed_in": "infrared", "gruneisen_parameter": -0.36, "slope_cm-1_per_GPa": -0.6, "kinetic_energy_and_motion": "O 63%, Ti 36%"}, {"frequency_cm-1": 263, "symmetry": "Bu", "allowed_in": "infrared", "gruneisen_parameter": 0.8, "slope_cm-1_per_GPa": 1.4, "kinetic_energy_and_motion": "O 72%, Ti 28%"}, {"frequency_cm-1": 268, "symmetry": "Au", "allowed_in": "infrared", "gruneisen_parameter": -0.07, "slope_cm-1_per_GPa": -0.1, "kinetic_energy_and_motion": "O 94%"}, {"frequency_cm-1": 279, "symmetry": "Bg", "allowed_in": "Raman", "gruneisen_parameter": 0.03, "slope_cm-1_per_GPa": 0.1, "kinetic_energy_and_motion": "O 95%"}, {"frequency_cm-1": 294, "symmetry": "Ag", "allowed_in": "Raman", "gruneisen_parameter": 1.56, "slope_cm-1_per_GPa": 3.1, "kinetic_energy_and_motion": "O 72%, Ti 28%"}, {"frequency_cm-1": 298, "symmetry": "Ag", "allowed_in": "Raman", "gruneisen_parameter": 1.14, "slope_cm-1_per_GPa": 2.3, "kinetic_energy_and_motion": "O 84%, Ti 16%"}, {"frequency_cm-1": 298, "symmetry": "Bu", "allowed_in": "infrared", "gruneisen_parameter": 0.08, "slope_cm-1_per_GPa": 0.2, "kinetic_energy_and_motion": "O 86%"}, {"frequency_cm-1": 303, "symmetry": "Bu", "allowed_in": "infrared", "gruneisen_parameter": 1.37, "slope_cm-1_per_GPa": 2.8, "kinetic_energy_and_motion": "O 76%, Ti 23%"}, {"frequency_cm-1": 314, "symmetry": "Ag", "allowed_in": "Raman", "gruneisen_parameter": 1.77, "slope_cm-1_per_GPa": 3.8, "kinetic_energy_and_motion": "O 75%, Ti 24%"}, {"frequency_cm-1": 316, "symmetry": "Bu", "allowed_in": "infrared", "gruneisen_parameter": 1.01, "slope_cm-1_per_GPa": 2.2, "kinetic_energy_and_motion": "O 65%, Ti 35%; stretches Ti–O"}, {"frequency_cm-1": 322, "symmetry": "Au", "allowed_in": "infrared", "gruneisen_parameter": 1.03, "slope_cm-1_per_GPa": 2.2, "kinetic_energy_and_motion": "O 97%"}, {"frequency_cm-1": 325, "symmetry": "Ag", "allowed_in": "Raman", "gruneisen_parameter": 2.04, "slope_cm-1_per_GPa": 4.5, "kinetic_energy_and_motion": "O 66%, Ti 33%; stretches Ti–O"}, {"frequency_cm-1": 327, "symmetry": "Bg", "allowed_in": "Raman", "gruneisen_parameter": 1.17, "slope_cm-1_per_GPa": 2.6, "kinetic_energy_and_motion": "O 99%"}, {"frequency_cm-1": 328, "symmetry": "Bu", "allowed_in": "infrared", "gruneisen_parameter": 1.09, "slope_cm-1_per_GPa": 2.4, "kinetic_energy_and_motion": "O 81%, Ti 17%"}, {"frequency_cm-1": 361, "symmetry": "Ag", "allowed_in": "Raman", "gruneisen_parameter": 0.7, "slope_cm-1_per_GPa": 1.7, "kinetic_energy_and_motion": "O 78%, Ti 22%"}, {"frequency_cm-1": 384, "symmetry": "Ag", "allowed_in": "Raman", "gruneisen_parameter": 1.34, "slope_cm-1_per_GPa": 3.5, "kinetic_energy_and_motion": "Ti 67%, O 32%"}, {"frequency_cm-1": 387, "symmetry": "Bu", "allowed_in": "infrared", "gruneisen_parameter": 1.15, "slope_cm-1_per_GPa": 3.0, "kinetic_energy_and_motion": "O 65%, Ti 35%"}, {"frequency_cm-1": 391, "symmetry": "Bu", "allowed_in": "infrared", "gruneisen_parameter": 1.31, "slope_cm-1_per_GPa": 3.5, "kinetic_energy_and_motion": "O 55%, Ti 45%"}, {"frequency_cm-1": 392, "symmetry": "Au", "allowed_in": "infrared", "gruneisen_parameter": 2.7, "slope_cm-1_per_GPa": 7.2, "kinetic_energy_and_motion": "O 93%; stretches Ti–O"}, {"frequency_cm-1": 411, "symmetry": "Bu", "allowed_in": "infrared", "gruneisen_parameter": 1.23, "slope_cm-1_per_GPa": 3.5, "kinetic_energy_and_motion": "O 55%, Ti 44%; stretches Ti–O"}, {"frequency_cm-1": 421, "symmetry": "Ag", "allowed_in": "Raman", "gruneisen_parameter": 1.34, "slope_cm-1_per_GPa": 3.8, "kinetic_energy_and_motion": "O 68%, Ti 32%; stretches Ti–O"}, {"frequency_cm-1": 424, "symmetry": "Bg", "allowed_in": "Raman", "gruneisen_parameter": 2.61, "slope_cm-1_per_GPa": 7.5, "kinetic_energy_and_motion": "O 95%; stretches Ti–O"}, {"frequency_cm-1": 428, "symmetry": "Au", "allowed_in": "infrared", "gruneisen_parameter": 2.81, "slope_cm-1_per_GPa": 8.2, "kinetic_energy_and_motion": "O 97%; stretches Ti–O"}, {"frequency_cm-1": 444, "symmetry": "Ag", "allowed_in": "Raman", "gruneisen_parameter": 0.74, "slope_cm-1_per_GPa": 2.2, "kinetic_energy_and_motion": "O 93%; stretches Ti–O"}, {"frequency_cm-1": 463, "symmetry": "Ag", "allowed_in": "Raman", "gruneisen_parameter": 0.72, "slope_cm-1_per_GPa": 2.3, "kinetic_energy_and_motion": "O 96%; stretches Ti–O"}, {"frequency_cm-1": 481, "symmetry": "Ag", "allowed_in": "Raman", "gruneisen_parameter": 0.67, "slope_cm-1_per_GPa": 2.2, "kinetic_energy_and_motion": "O 90%"}, {"frequency_cm-1": 486, "symmetry": "Bu", "allowed_in": "infrared", "gruneisen_parameter": 0.65, "slope_cm-1_per_GPa": 2.2, "kinetic_energy_and_motion": "O 94%"}, {"frequency_cm-1": 493, "symmetry": "Bu", "allowed_in": "infrared", "gruneisen_parameter": 0.75, "slope_cm-1_per_GPa": 2.5, "kinetic_energy_and_motion": "O 89%"}, {"frequency_cm-1": 502, "symmetry": "Ag", "allowed_in": "Raman", "gruneisen_parameter": 0.9, "slope_cm-1_per_GPa": 3.1, "kinetic_energy_and_motion": "O 77%, Ti 23%"}, {"frequency_cm-1": 506, "symmetry": "Bu", "allowed_in": "infrared", "gruneisen_parameter": 1.06, "slope_cm-1_per_GPa": 3.6, "kinetic_energy_and_motion": "O 85%; stretches Ti–O"}, {"frequency_cm-1": 555, "symmetry": "Au", "allowed_in": "infrared", "gruneisen_parameter": 1.26, "slope_cm-1_per_GPa": 4.8, "kinetic_energy_and_motion": "O 99%; stretches Ti–O"}, {"frequency_cm-1": 581, "symmetry": "Ag", "allowed_in": "Raman", "gruneisen_parameter": 1.17, "slope_cm-1_per_GPa": 4.6, "kinetic_energy_and_motion": "O 82%, Ti 18%; stretches Ti–O"}, {"frequency_cm-1": 603, "symmetry": "Bg", "allowed_in": "Raman", "gruneisen_parameter": 1.02, "slope_cm-1_per_GPa": 4.2, "kinetic_energy_and_motion": "O 100%; stretches Ti–O"}, {"frequency_cm-1": 605, "symmetry": "Bu", "allowed_in": "infrared", "gruneisen_parameter": 0.95, "slope_cm-1_per_GPa": 3.9, "kinetic_energy_and_motion": "O 83%, Ti 17%; stretches Ti–O"}, {"frequency_cm-1": 611, "symmetry": "Bg", "allowed_in": "Raman", "gruneisen_parameter": 1.29, "slope_cm-1_per_GPa": 5.4, "kinetic_energy_and_motion": "O 99%; stretches Ti–O"}, {"frequency_cm-1": 642, "symmetry": "Bu", "allowed_in": "infrared", "gruneisen_parameter": 0.84, "slope_cm-1_per_GPa": 3.7, "kinetic_energy_and_motion": "O 79%, Ti 20%; stretches Ti–O"}, {"frequency_cm-1": 670, "symmetry": "Ag", "allowed_in": "Raman", "gruneisen_parameter": 0.81, "slope_cm-1_per_GPa": 3.7, "kinetic_energy_and_motion": "O 88%; stretches Ti–O"}, {"frequency_cm-1": 692, "symmetry": "Bu", "allowed_in": "infrared", "gruneisen_parameter": 0.95, "slope_cm-1_per_GPa": 4.5, "kinetic_energy_and_motion": "O 83%, Ti 17%; stretches Ti–O"}, {"frequency_cm-1": 768, "symmetry": "Ag", "allowed_in": "Raman", "gruneisen_parameter": 0.9, "slope_cm-1_per_GPa": 4.7, "kinetic_energy_and_motion": "O 82%, Ti 18%; stretches Ti–O"}, {"frequency_cm-1": 818, "symmetry": "Ag", "allowed_in": "Raman", "gruneisen_parameter": 0.99, "slope_cm-1_per_GPa": 5.5, "kinetic_energy_and_motion": "O 85%, Ti 15%; stretches Ti–O"}, {"frequency_cm-1": 824, "symmetry": "Bu", "allowed_in": "infrared", "gruneisen_parameter": 1.02, "slope_cm-1_per_GPa": 5.7, "kinetic_energy_and_motion": "O 90%; stretches Ti–O"}], "bulk_modulus_GPa": 147, "percent_change_of_axes_for_1_percent_of_volume": {"a": 0.4, "b": 0.16, "c": 0.44}}, "ground_state": {"method": "r²SCAN", "program": "dft", "energy_above_hull_meV_per_atom": 0, "magnetic_order": "none"}, "notes_on_the_results": {"notes": ["A separate calculation of its harmonic spectrum, by frozen waves, found no imaginary mode at its own wavevectors."]}, "run_times": {"this_property": ["r²SCAN relaxation in a fixed cell, 7 runs (22 atoms, 150 k-points): from 27 s (4 steps) to 49 s (8 steps) on 16 vCPUs (AMD EPYC), summing to 4.1 min.", "r²SCAN DFPT Γ-point phonons with their ground state, 3 runs (22 atoms, 60 k-points): 53 to 68 s each on 16 vCPUs (AMD EPYC), summing to 3.0 min.", "Together these used 1.9 vCPU-hours."]}}